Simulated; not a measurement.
{"formula": "ReGaSi", "space_group": "P4/nmm", "property": "spin–orbit splittings at the band edges", "method": {"name": "r²SCAN with spin–orbit coupling", "program": "dft", "known_error": "In our tests on 11 semiconductors with no atom heavier than tellurium, r²SCAN's split-off energies were typically 5% under the measured ones (in Carrier and Wei, arXiv:cond-mat/0403409), while its gaps are usually too narrow, and its spin splittings have had only one test against measurement (Sakano et al., arXiv:1205.3005)."}, "notes": ["The bands, and so the gap, were made self-consistent with spin–orbit coupling, with no atom moved.", "The crystal has an inversion, which with time reversal keeps every level twofold, so no band's spins are split.", "Coordinates of k are in the reciprocal axes of the conventional cell.", "The remaining notes are on the crystal's structure and ground state.", "In an intermetallic compound, boride, carbide or silicide of a transition metal, the gap in r²SCAN can be too wide as well as too narrow."], "structure": {"origin_choice": 2, "cell": {"a": 3.189, "c": 8.026}, "sites": [["Re", "2c", 0.25, 0.25, 0.2299], ["Ga", "2c", 0.25, 0.25, 0.5858], ["Si", "2c", 0.25, 0.25, 0.9151]], "relaxed_in": "r²SCAN", "starting_structure": "a calculated one from the Materials Cloud three-dimensional crystals database, as copied in the data set Massive Atomic Diversity"}, "values": {"r²SCAN_gap_without_the_coupling_eV": 0.33, "r²SCAN_gap_with_the_coupling_eV": 0.27, "valence_top_at": "Γ", "conduction_bottom_at": "near k = (0.21, 0, 0)", "valence_spin_splitting_meV": 0, "valence_spin_splitting_coefficient_α_eV_Å": 0, "conduction_spin_splitting_meV": 0, "conduction_spin_splitting_coefficient_α_eV_Å": 0}, "ground_state": {"method": "r²SCAN", "program": "dft", "energy_above_hull_meV_per_atom": 0, "magnetic_order": "none"}, "notes_on_the_results": {"notes": ["Without the coupling, neither edge is a threefold level that lies clear of the other bands, so no split-off energy is given."]}, "run_times": {"this_property": ["r²SCAN+SOC single point with band energies (6 atoms, 196 k-points, with a search for the band edges over many further k-points): 6 s on 16 vCPUs (AMD EPYC)."]}}